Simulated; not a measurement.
{"formula": "Rb2Pt(CN)4", "space_group": "Imma", "property": "Seebeck coefficient against doping and temperature", "of": {"carriers": "electrons"}, "method": {"name": "Boltzmann equation at a constant relaxation time, on r²SCAN's bands with spin–orbit coupling", "program": "The DFT code and BoltzTraP2 26.3.1", "known_error": "In our only tests with gaps over 1 eV in r²SCAN, on three oxides and TiCoSb, whose gaps reach 2.2 eV, it fell short of all 14 measured coefficients, typically by a third."}, "notes": ["BoltzTraP2 interpolated the bands from 116 k-points that symmetry leaves distinct, and misses further points near the edges by about 1 meV.", "Each mass is that of one parabolic band with as many electrons and the same conductivity or Seebeck coefficient.", "While one sign of carrier conducts, the coefficient depends on how the relaxation time changes with energy, and not on its length. The second set of values has scattering in proportion to the density of states, which in doped crystals missed measurements by more, nearly always falling short, and sometimes had the wrong sign.", "Doping only moves the Fermi level in the static crystal's bands, which is crude at 10²¹ per cm³. Phonon drag and polarons are left out, and whether the crystal can be so doped or so heated isn't calculated.", "The remaining notes are on the crystal's structure and ground state.", "The gap in r²SCAN is typically 20 to 30% too narrow, by our tests.", "With spin–orbit coupling a gap in r²SCAN is usually too narrow, so it needn't be nearer the real one than the gap without."], "caution": "Some of these results are doubtful; see the notes after them.", "values": {"net_doping_per_cm3": [1e+18, 1e+19, 1e+20, 1e+21], "seebeck_coefficient_microvolt_per_K": {"300 K": [-486, -292, -131, -30], "600 K": [-600, -403, -218, -55], "900 K": [-652, -454, -260, -74]}, "seebeck_coefficient_with_scattering_by_density_of_states_microvolt_per_K": {"300 K": [-418, -226, -68, -54], "600 K": [-527, -331, -156, -79], "900 K": [-606, -409, -226, -98]}, "seebeck_coefficient_by_axis_microvolt_per_K": {"a": {"300 K": [-494, -300, -142, -33], "600 K": [-615, -418, -232, -59], "900 K": [-665, -467, -272, -78]}, "b": {"300 K": [-465, -270, -96, 31], "600 K": [-540, -342, -149, 32], "900 K": [-576, -378, -180, 20]}, "c": {"300 K": [-464, -269, -95, 29], "600 K": [-539, -341, -148, 30], "900 K": [-576, -377, -180, 18]}}, "conductivity_over_relaxation_time_1e18_per_ohm_m_s": {"300 K": [0.04, 0.4, 3.7, 28], "600 K": [0.035, 0.35, 3.4, 27], "900 K": [0.032, 0.32, 3.1, 26]}, "conductivity_over_relaxation_time_by_axis_1e18_per_ohm_m_s": {"a": {"300 K": [0.087, 0.87, 8.6, 80], "600 K": [0.085, 0.85, 8.4, 78], "900 K": [0.082, 0.82, 8.1, 76]}, "b": {"300 K": [0.017, 0.17, 1.4, 1.9], "600 K": [0.011, 0.11, 0.91, 1.9], "900 K": [0.0073, 0.072, 0.62, 1.7]}, "c": {"300 K": [0.015, 0.15, 1.2, 1.7], "600 K": [0.0098, 0.096, 0.79, 1.6], "900 K": [0.0064, 0.063, 0.54, 1.5]}}, "fermi_level_above_the_conduction_band_bottom_eV": {"300 K": [-0.08, -0.02, 0.07, 0.27], "600 K": [-0.22, -0.1, 0.03, 0.27], "900 K": [-0.39, -0.21, -0.02, 0.27]}, "conductivity_mass_in_electron_masses": {"300 K": [0.7, 0.71, 0.76, 1.0], "600 K": [0.8, 0.8, 0.84, 1.0], "900 K": [0.88, 0.88, 0.91, 1.1]}, "seebeck_mass_in_electron_masses": {"300 K": [0.94, 0.96, 1.1, 1.0], "600 K": [1.1, 1.1, 1.2, 0.93], "900 K": [1.1, 1.1, 1.1, 0.85]}, "highest_power_factor_over_relaxation_time_1e10_W_per_m_K2_s": {"300 K": 8.0, "600 K": 19, "900 K": 26}, "doping_at_that_power_factor_per_cm3": {"300 K": 4e+20, "600 K": 3e+20, "900 K": 3e+20}, "seebeck_coefficient_at_that_power_factor_microvolt_per_K": {"300 K": -81, "600 K": -146, "900 K": -168}, "with_a_coefficient_of_at_least_100_microvolt_per_K": {"highest_power_factor_over_relaxation_time_1e10_W_per_m_K2_s": {"300 K": 7.3}, "doping_at_that_power_factor_per_cm3": {"300 K": 2e+20}, "seebeck_coefficient_at_that_power_factor_microvolt_per_K": {"300 K": -100}}, "gap_of_these_bands_eV": 2.44}, "structure": {"cell": {"a": 7.435, "b": 11.167, "c": 11.184}, "sites": [["Rb", "4a", 0, 0, 0], ["Rb", "4e", 0, 0.25, 0.7221], ["Pt", "4c", 0.25, 0.25, 0.25], ["C", "8g", 0.25, 0.0727, 0.25], ["C", "8i", 0.2373, 0.25, 0.0733], ["N", "8g", 0.25, 0.5315, 0.25], ["N", "8i", 0.2206, 0.25, 0.9699]], "relaxed_in": "r²SCAN", "starting_structure": "a measured one from the Crystallography Open Database"}, "ground_state": {"method": "r²SCAN", "program": "dft", "energy_above_hull_meV_per_atom": 0, "magnetic_order": "none"}, "notes_on_the_results": {"notes": ["The bands have a gap of 2.44 eV, against a gap of 2.63 eV without spin–orbit coupling.", "Within 0.3 eV of their bottom, the conduction bands have minima at the zone-boundary point k = (0, 0, 1) (one valley). Here k is in the reciprocal axes of the conventional cell. Valleys with a barrier of under 15 meV between them count as one.", "The values without an axis are for grains of all orientations side by side. It can conduct under 5% as well along b and along c as it does at best, so the coefficient there is of little use.", "The highest power factor is sought among the dopings of 10¹⁷ to 10²¹ per cm³ that give the coefficient the carriers' own sign, and leave the Fermi level within 0.5 eV of the gap. At 300 K its coefficient is under 100 μV/K in size, so the carriers' own conduction of heat would leave a poor thermoelectric."]}, "run_times": {"this_property": ["r²SCAN+SOC single point with band energies, 3 runs (22 atoms, 3×3×3 k-mesh): from 30 s (bands at 24 k-points) to 62 s (bands at 81 k-points) on 16 vCPUs (AMD EPYC), summing to 2.1 min.", "BoltzTraP2, band interpolation and Boltzmann transport (22 atoms, 5 bands, 116 irreducible k-points): 4 s on 4 vCPUs (AMD EPYC).", "BoltzTraP2, band interpolation and search for valleys (22 atoms, 5 bands, 116 irreducible k-points): 3 s on 4 vCPUs (AMD EPYC).", "Together these used 34 vCPU-minutes."]}}